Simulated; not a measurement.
{"formula": "YAuGa2", "space_group": "Cmcm", "property": "orbital make-up of the electronic states", "method": {"name": "r²SCAN, with Löwdin's projections of the states", "program": "our DFT code", "known_error": "In our tests on 61 crystals, our DFT code and VASP agreed within 0.05 eV on a centre and 1 point on a share nine times in ten, but another choice of orbitals often changes a share by 10 to 60% of itself, and typically moves a centre by 0.1 eV, or by 0.3 for an early metal's d and 0.7 for a metal's p."}, "notes": ["Our DFT code projects the states on free atoms' orbitals, made orthogonal by Löwdin's method, and our own script averages over energy, so counts and shares are approximate.", "A shell's centre is the mean energy of the middle 80% of its filled states, over all its element's atoms, and its marks are the means around their 10% and 90% points. Its count includes its share of the bonds, so a formally empty shell has one too.", "Energies are from the Fermi level, and states are counted down to −12 eV, or −17 for Y 4d, Ga 4s and Ga 4p. A shell may have gaps between its marks, so its centre is a mean and needn't be a level. Weight in a distant band can pull a mark far out, and the centre too.", "Densities of states are of both spins, and are converged to about 5%, except beside narrow peaks and in dips. Those at the Fermi level are averaged over about 0.1 eV, so beside a steep edge they take in its tail.", "The rest of the states lies in shells that aren't named, such as most elements' outer s, or in no orbital, as between the atoms. Most metals' empty p shells aren't projected on, so their neighbours' counts and shares take in part of that weight.", "The d shell of Y is wide enough to take in part of the neighbours' states, so its weight in the filled states and at the Fermi level can be too high.", "These states are calculated without spin–orbit coupling, which would split Au 5d."], "structure": {"cell": {"a": 4.478, "b": 10.285, "c": 6.623}, "sites": [["Y", "4c", 0, 0.0904, 0.25], ["Au", "4c", 0, 0.7966, 0.25], ["Ga", "8f", 0, 0.3805, 0.0521]], "relaxed_in": "r²SCAN", "starting_structure": "a calculated one from the Alexandria database"}, "values": {"filled_shells": {"Y 4d": {"electrons_per_atom": 2.2, "centre_eV": -2.92, "lower_mark_eV": -7.5, "upper_mark_eV": -0.5}, "Au 5d": {"electrons_per_atom": 9.5, "centre_eV": -5.63, "lower_mark_eV": -6.6, "upper_mark_eV": -4.3}, "Ga 4s": {"electrons_per_atom": 1.1, "centre_eV": -7.14, "lower_mark_eV": -9.8, "upper_mark_eV": -2.5}, "Ga 4p": {"electrons_per_atom": 2.3, "centre_eV": -3.58, "lower_mark_eV": -7.9, "upper_mark_eV": -1.0}}, "states_at_the_fermi_level_per_eV_per_atom": 0.34, "mean_states_per_eV_per_atom_in_ranges_from_the_fermi_level": {"−1.5 to 0 eV": 0.35, "−0.3 to 0 eV": 0.29, "0 to 0.3 eV": 0.34, "0 to 1.5 eV": 0.38}, "shares_at_the_fermi_level_percent": {"Y 4d": 42, "Ga 4p": 33, "Au 5d": 9, "Ga 4s": 9, "the rest": 6}, "states_at_the_fermi_level_per_eV_per_atom_of_its_element": {"Y 4d": 0.58, "Au 5d": 0.13, "Ga 4s": 0.064, "Ga 4p": 0.23}}, "ground_state": {"method": "r²SCAN", "program": "our DFT code", "energy_above_hull_meV_per_atom": 4, "magnetic_order": "none"}, "notes_on_the_results": {"notes": ["Within 1.5 eV of the Fermi level the density of states, per eV and atom and averaged over about 0.1 eV, is highest (0.56) at −1.40 eV. It stays above half of that from −2.53 to −0.78 eV, which reaches beyond those 1.5 eV. Within 1.5 eV of the Fermi level it is lowest (0.22) at −0.30 eV."]}, "run_times": {"this_property": ["Our DFT code, r²SCAN single point with density of states (8 atoms, 486 k-points, 2,560-point k-mesh for the density of states): 27 s on 16 vCPUs (AMD EPYC)."]}}